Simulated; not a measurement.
{"formula": "BaLaAuSe3", "space_group": "Cmcm", "property": "electric field gradients and quadrupole couplings", "method": {"name": "r²SCAN+rVV10", "program": "dft", "known_error": "These runs use's own PAW data, which differ from the ground state's."}, "notes": ["The gradients are for atoms at rest. Vzz is the tensor's principal value of largest size. A coupling is the size of eQVzz/h, for the isotope's tabulated quadrupole moment Q (Stone, IAEA, INDC(NDS)-0833, 2021). A site's number counts its element's sites in the structure's order.", "Spin–orbit coupling is left out, which can move the gradients at and beside Au. In our tests it moved some heavy elements' by next to nothing, and Bi's in Bi₂Se₃ by over half.", "The remaining notes are on the crystal's structure and ground state.", "The gap in r²SCAN+rVV10 is typically 20 to 30% too narrow, by our tests."], "values": {"sites": {"Ba": {"Vzz_1e21_V_per_m2": -2.68, "asymmetry": 0.52, "isotope": "137Ba", "quadrupole_coupling_size_MHz": 15.3, "highest_NQR_line_MHz": 7.99}, "La": {"Vzz_1e21_V_per_m2": 3.4, "asymmetry": 0.36, "isotope": "139La", "quadrupole_coupling_size_MHz": 16.9, "highest_NQR_line_MHz": 3.58}, "Au": {"Vzz_1e21_V_per_m2": -9.49, "asymmetry": 0.78, "Vzz_axis": "along c", "isotope": "197Au", "quadrupole_coupling_size_MHz": 126, "highest_NQR_line_MHz": 68.9}, "Se1": {"Vzz_1e21_V_per_m2": -16.4, "asymmetry": 0.71}, "Se2": {"Vzz_1e21_V_per_m2": 21.0, "asymmetry": 0.0}}}, "structure": {"cell": {"a": 4.332, "b": 14.151, "c": 11.041}, "sites": [["Ba", "4c", 0, 0.2496, 0.25], ["La", "4a", 0, 0, 0], ["Au", "4c", 0, 0.5335, 0.25], ["Se", "4c", 0, 0.9193, 0.25], ["Se", "8f", 0, 0.3569, 0.5599]], "relaxed_in": "r²SCAN+rVV10", "starting_structure": "a calculated one from the Open Quantum Materials Database"}, "ground_state": {"method": "r²SCAN+rVV10", "program": "dft", "energy_above_hull_meV_per_atom": 9, "magnetic_order": "none"}, "notes_on_the_results": {"notes": ["By Löwdin's projections in the DFT code, Au's d orbitals hold 9.72 electrons, and dxy + dx²−y² − (dxz + dyz)/2 − dz² is +0.02, with z along the axis of Vzz. These counts move charge from anions to cations, so they compare only between sites with like neighbours, and to about 0.03 electron. A positive imbalance makes Vzz more positive, but uneven p orbitals, which aren't counted, often outweigh it.", "The gradient at Au is less sure than the known error says. Those of linear gold(I) were 11 to 38% too small, and those of square-planar gold(III) up to 1.9 mm/s off, most of all where the measured one is near zero.", "The remaining notes are on the crystal's structure and ground state.", "The crystal's relaxation began in space group Pnma with 24 atoms in the primitive cell, and ended within 0.03 Å of the higher symmetry of space group Cmcm."]}, "run_times": {"this_property": ["r²SCAN+rVV10 single point with electric field gradients (12 atoms, 108 k-points): 78 s on 4 vCPUs (Intel Xeon).", "r²SCAN+rVV10 single point (12 atoms, 108 k-points): 51 s on 4 vCPUs (Intel Xeon).", "Together these used 8.6 vCPU-minutes."]}}